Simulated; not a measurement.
{"formula": "AgBi2VO6", "space_group": "R3", "property": "electronic permittivity and Born charges", "method": {"name": "HSE06 perturbation theory, with the ions held, on the structure from r²SCAN", "program": "dft", "known_error": "In our tests of HSE06 on 19 crystals without moments, the electronic permittivity was typically 2% from the measured one, and at worst 35% too low."}, "notes": ["The indices and the reflectance, at normal incidence, hold well below the gap and above the vibrations, and the polarisability is by Clausius and Mossotti's relation. A single permittivity is a mean over directions, and the single index and the reflectance follow from the mean electronic permittivity. The principal indices are listed lowest first, and the birefringence is their spread.", "Tensors have x along a and y in the plane of a and b, and a Born tensor is that of the atom at its site's listed position, with a row for each direction of the field. An element's sites are numbered in the structure's order.", "The structure's stability wasn't tested in HSE06.", "The values leave out spin–orbit coupling.", "The remaining notes are on the crystal's structure and ground state.", "r²SCAN puts Cu's and Ag's filled d levels too high, so such a compound's gap is typically 0.8 to 1.5 eV too narrow, and can close.", "With spin–orbit coupling a gap in r²SCAN is usually too narrow, so it needn't be nearer the real one than the gap without."], "caution": "The crystal's structure or ground state is in some doubt; see the notes after the results.", "structure": {"cell": {"a": 5.808, "c": 14.346}, "sites": [["Ag", "3a", 0, 0, 0], ["Bi", "3a", 0, 0, 0.2533], ["Bi", "3a", 0, 0, 0.75], ["V", "3a", 0, 0, 0.4692], ["O", "9b", 0.0064, 0.7453, 0.3638], ["O", "9b", 0.0592, 0.2946, 0.5225]], "relaxed_in": "r²SCAN", "starting_structure": "a calculated one from the Alexandria database"}, "values": {"electronic_permittivity": 6.2, "refractive_index": 2.49, "principal_refractive_indices": [2.285, 2.587, 2.587], "birefringence": 0.303, "reflectance_below_the_gap": 0.182, "electronic_polarisability_Å3_per_formula_unit": 21.2, "electronic_permittivity_tensor": [[6.7, 0, 0], [0, 6.7, 0], [0, 0, 5.22]], "born_charges_e": [{"site": "Ag", "mean": 1.38, "tensor": [[1.67, -0.05, 0], [0.05, 1.67, 0], [0, 0, 0.81]]}, {"site": "Bi1", "mean": 4.48, "tensor": [[4.17, -0.02, 0], [0.02, 4.17, 0], [0, 0, 5.11]]}, {"site": "Bi2", "mean": 4.93, "tensor": [[5.74, 0.22, 0], [-0.22, 5.74, 0], [0, 0, 3.32]]}, {"site": "V", "mean": 5.6, "tensor": [[6.49, -0.4, 0], [0.4, 6.49, 0], [0, 0, 3.82]]}, {"site": "O1", "mean": -2.74, "tensor": [[-3.11, 1.19, -0.68], [0.99, -2.64, 0.11], [-0.61, 0.11, -2.46]]}, {"site": "O2", "mean": -2.73, "tensor": [[-1.97, 0.86, 0.88], [0.89, -4.33, -0.58], [0.94, -0.53, -1.89]]}]}, "ground_state": {"method": "r²SCAN", "program": "dft", "energy_above_hull_meV_per_atom": 89, "magnetic_order": "none"}, "notes_on_the_results": {"notes": ["The remaining notes are on the crystal's structure and ground state.", "By learned potentials' estimate, a mixture with Bi₃VO₇ (from OQMD, space group P-1), which is large and not calculated here, lies about 6 meV per atom below the lowest calculated mixture of competing phases. That is too little for an estimate to count, so the energy above the hull may be too low. The estimate rests on a structure that a learned potential relaxed, and DFT didn't."]}, "run_times": {"this_property": ["HSE06 single point (10 atoms, 3×3×3 k-mesh): 11 s on 16 vCPUs (Intel Xeon).", "HSE06 DFPT permittivity and Born charges with their ground state (10 atoms, 3×3×3 k-mesh, further k-points of its own for the field's response): 62 s on 16 vCPUs (Intel Xeon).", "Together these used 19 vCPU-minutes."]}}